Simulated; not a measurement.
{"formula": "C18H14FNO2", "space_group": "P-1", "property": "effective masses", "method": {"name": "r²SCAN+rVV10 without spin–orbit coupling or phonons, as the bare bands' conductivity masses, averaged over each edge's carriers at 300 K", "program": "The DFT code and BoltzTraP2 26.3.1"}, "notes": ["A carrier's mass is the harmonic mean over directions.", "The distance to the next band is the least at one k-point, among the states within 0.1 eV of the edge.", "Values are capped at 50 mₑ. A heavier mass is only rough, and the interpolation's noise can make it far too light.", "Coordinates of k are in the reciprocal axes of the conventional cell.", "The remaining notes are on the crystal's structure and ground state.", "In a crystal of molecules, the gap in r²SCAN+rVV10 was typically 35 to 45% narrower than by G₀W₀ in our tests."], "values": {"electron_mass_mₑ": 8.7, "electron_masses_by_direction_mₑ": {"at 8° from a": 4.0, "at 24° from [011]": 12, "at 6° from [01−1]": "over 50"}, "electron_density_of_states_mass_mₑ": 8.6, "effective_density_of_conduction_states_at_300_K_per_cm3": 6.3e+20, "conduction_bottom_at": "near k = (0.45, −0.24, 0.35)", "distance_to_the_next_conduction_band_eV": 0.05, "hole_mass_mₑ": 5.0, "hole_masses_by_direction_mₑ": {"at 9° from b": 2.1, "at 8° from a": 8.1, "normal to the ab plane": "over 50"}, "hole_density_of_states_mass_mₑ": 5.9, "effective_density_of_valence_states_at_300_K_per_cm3": 3.6e+20, "valence_top_at": "zone-boundary point k = (0.5, −0.5, 0)", "distance_to_the_next_valence_band_eV": 0.2}, "structure": {"cell": {"a": 8.99, "b": 9.377, "c": 9.63, "alpha": 104.14, "beta": 110.47, "gamma": 106.91}, "sites": [["C", "2i", 0.0257, 0.215, 0.4508], ["C", "2i", 0.0443, 0.2072, 0.1612], ["C", "2i", 0.0716, 0.9246, 0.8346], ["C", "2i", 0.0795, 0.921, 0.6908], ["C", "2i", 0.1383, 0.3488, 0.445], ["C", "2i", 0.1519, 0.346, 0.3021], ["C", "2i", 0.1772, 0.539, 0.7926], ["C", "2i", 0.2237, 0.4747, 0.9249], ["C", "2i", 0.2789, 0.5004, 0.3394], ["C", "2i", 0.2981, 0.0089, 0.3776], ["C", "2i", 0.3126, 0.535, 0.7321], ["C", "2i", 0.3183, 0.376, 0.8822], ["C", "2i", 0.3395, 0.5925, 0.4985], ["C", "2i", 0.3162, 0.913, 0.256], ["C", "2i", 0.4111, 0.171, 0.4557], ["C", "2i", 0.4425, 0.8657, 0.7082], ["C", "2i", 0.4588, 0.7628, 0.5871], ["C", "2i", 0.4449, 0.9715, 0.212], ["H", "2i", 0.018, 0.2154, 0.5606], ["H", "2i", 0.0508, 0.2031, 0.0501], ["H", "2i", 0.0459, 0.4615, 0.6959], ["H", "2i", 0.1135, 0.4031, 0.9377], ["H", "2i", 0.1584, 0.0321, 0.9429], ["H", "2i", 0.1717, 0.0258, 0.6913], ["H", "2i", 0.184, 0.6608, 0.8344], ["H", "2i", 0.1967, 0.9577, 0.4096], ["H", "2i", 0.3168, 0.5721, 0.0417], ["H", "2i", 0.3157, 0.5434, 0.2573], ["H", "2i", 0.3363, 0.8212, 0.7369], ["H", "2i", 0.3976, 0.2477, 0.5505], ["H", "2i", 0.4317, 0.6456, 0.7988], ["H", "2i", 0.4605, 0.8915, 0.121], ["O", "2i", 0.3626, 0.4082, 0.7693], ["O", "2i", 0.3593, 0.2833, 0.9381], ["N", "2i", 0.2547, 0.4998, 0.5645], ["F", "2i", 0.2043, 0.7547, 0.1785]], "relaxed_in": "r²SCAN+rVV10", "starting_structure": "a measured one from the Crystallography Open Database"}, "ground_state": {"method": "r²SCAN+rVV10", "program": "dft", "energy_above_hull_meV_per_atom": 222, "magnetic_order": "none"}, "notes_on_the_results": {"notes": ["The conduction band comes within 0.02 eV of its bottom at the zone-boundary point k = (−0.5, 0.5, 0.5) too.", "Electrons, whose edge lies at a point near k = (0.45, −0.24, 0.35): 3.98 mₑ at 8° from a, 12.5 at 24° from [011] and 70 at 6° from [01−1], with a harmonic mean of 8.69. Their band comes within 0.02 eV of that edge at the zone-boundary point k = (−0.5, 0.5, 0.5), where the gap counts as direct. Their density-of-states mass, with all bands and valleys, is 8.56 mₑ. At the edge's own wavevector, the next band lies 0.25 eV higher. Among the states within 0.1 eV of the edge, that vertical distance falls to about 0.05 eV.", "The valence band comes within 0.02 eV of its top at the zone-boundary point k = (−0.5, 0.5, 0.5) too.", "Holes, whose edge lies at the zone-boundary point k = (0.5, −0.5, 0): 2.12 mₑ at 9° from b, 8.13 at 8° from a and 550 normal to the ab plane, with a harmonic mean of 5.03. Their band comes within 0.02 eV of that edge at the zone-boundary point k = (−0.5, 0.5, 0.5), where the gap counts as direct. Their density-of-states mass, with all bands and valleys, is 5.91 mₑ. At the edge's own wavevector, the next band lies 0.46 eV lower. Among the states within 0.1 eV of the edge, that vertical distance falls to about 0.20 eV.", "The remaining notes are on the crystal's structure and ground state.", "Its volume ends 6% smaller than in the measured structure from which it began. The calculation leaves out thermal and zero-point expansion."], "on_the_method": {"known_error": "We have no test on crystals of molecules or on bands as narrow as its electrons' and holes', whose masses depend strongly on the functional, and whose real carriers often hop as small polarons."}}, "run_times": {"this_property": ["r²SCAN+rVV10 single point with band energies, 6 runs (72 atoms, 18 k-points): from 19 s (bands at 1 k-point) to 1.9 min (bands at 320 k-points) on 16 vCPUs (Intel Xeon), summing to 6.0 min.", "BoltzTraP2, band interpolation and Boltzmann transport (72 atoms, 4 bands, 333 irreducible k-points): 3 s on 4 vCPUs (AMD EPYC).", "Together these used 96 vCPU-minutes."]}}